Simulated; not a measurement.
{"formula": "YZrIr2Ga4", "space_group": "Amm2", "property": "relaxed structure and formation energy", "method": {"name": "r²SCAN", "program": "dft", "known_error": "On alloys and other crystals with few anions or none in our tests, it missed measured formation enthalpies by 0.05 eV per atom and volumes by 1.5% on average. Its competing phases and elements may have used any of our builds. Put on one zero, their energies agreed within 0.13 meV per atom in nine of ten, but about one magnetic run in fifty ended in another state."}, "notes": ["A learned potential took the relaxation's first steps, and DFT finished it. No distortion of lower symmetry was looked for, except any that an order of spins or orbitals brings, so the crystal may be unstable against one.", "The values with spin–orbit coupling rest on a further run, with no atom moved. All the others leave it out.", "The hull is built from a list of measured and predicted phases of these elements, in the same method. Most of those were relaxed by a learned potential and then loosely by DFT, which in a few left the potential's cell as it was.", "In our tests the cohesive energies of 22 transition metals missed by 0.4 eV per atom on average, and a compound carries its elements' errors in proportion.", "The states at the Fermi level are averaged over about 0.1 eV.", "A label such as Ir1 counts that element's sites, in the structure's order.", "Our list of phases has no other structure of this formula, so none was compared."], "values": {"formation_energy_eV_per_atom": -0.786, "energy_above_hull_meV_per_atom": 51, "cohesive_energy_eV_per_atom": 5.21, "band_gap_eV": 0.0, "states_at_fermi_level_per_eV_per_atom": 0.55, "unenhanced_sommerfeld_coefficient_mJ_per_K2_per_mol_of_atoms": 1.29, "density_g_per_cm3": 10.09, "volume_Å3_per_atom": 17.35, "magnetic_order": "none", "formation_energy_with_spin_orbit_eV_per_atom": -0.783, "band_gap_with_spin_orbit_eV": 0.0, "states_at_fermi_level_with_spin_orbit_per_eV_per_atom": 0.57, "dimensions_of_bonding": 3, "is_polar": true, "nearest_neighbours_Å": {"Ga–Ga": 2.54, "Ir–Ga": 2.56, "Zr–Ir": 2.84, "Y–Ir": 2.85}, "neighbours": {"Y": "3 Ir (1 at 2.85 and 2 at 3.00 Å), 10 Ga (4 at 2.97, 2 at 3.12 and 4 at 3.30 Å) and 2 Zr at 3.68 Å [2 more Ir at 3.48 Å]", "Zr": "3 Ir (1 at 2.84 and 2 at 3.01 Å), 10 Ga (4 at 2.93, 2 at 3.07 and 4 at 3.29 Å) and 2 Y at 3.68 Å [2 more Ir at 3.48 Å]", "Ir1": "6 Ga (2 at 2.58 and 4 at 2.62 Å) and 3 Y (1 at 2.85 and 2 at 3.00 Å)", "Ir2": "6 Ga (2 at 2.56 and 4 at 2.58 Å) and 3 Zr (1 at 2.84 and 2 at 3.01 Å)", "Ga1": "3 Ir (1 at 2.56 and 2 at 2.62 Å), 2 Ga at 2.66 and 2.71 Å, 2 Zr at 2.93 Å and 3 Y (1 at 3.12 and 2 at 3.30 Å) [2 more Ga at 3.24 Å]", "Ga2": "2 Ga at 2.54 and 2.71 Å, 3 Ir at 2.58 Å, 2 Y at 2.97 Å and 3 Zr (1 at 3.07 and 2 at 3.29 Å) [2 more Ga at 3.24 Å]"}, "lowest_mixture_of_other_formulas": [{"formula": "ZrIrGa", "space_group": "P-62m", "share_of_atoms": 0.375, "formation_energy_eV_per_atom": -0.932, "structure_is_by_analogy": true}, {"formula": "Y2Ir3Ga9", "space_group": "Cmcm", "share_of_atoms": 0.292, "formation_energy_eV_per_atom": -0.739, "structure_is_from": "the Materials Project"}, {"formula": "Y2Ir3Ga5", "space_group": "Ibam", "share_of_atoms": 0.208, "formation_energy_eV_per_atom": -0.843, "structure_is_from": "Alexandria"}, {"formula": "YGa2", "space_group": "P6/mmm", "share_of_atoms": 0.125, "formation_energy_eV_per_atom": -0.773, "structure_is_from": "the Materials Project"}], "energy_above_that_mixture_meV_per_atom": 51}, "structure": {"cell": {"a": 6.552, "b": 4.273, "c": 9.914}, "sites": [["Y", "2a", 0, 0, 0], ["Zr", "2b", 0.5, 0, 0.1692], ["Ir", "2a", 0, 0, 0.2877], ["Ir", "2b", 0.5, 0, 0.8829], ["Ga", "4c", 0.2032, 0, 0.7155], ["Ga", "4c", 0.3059, 0, 0.4511]], "relaxed_in": "r²SCAN", "before_relaxation": {"source": "a calculated one from the Open Quantum Materials Database", "space_group": "Amm2", "cell": {"a": 6.677, "b": 4.245, "c": 9.987}, "sites": [["Y", "2a", 0, 0, 0], ["Zr", "2b", 0.5, 0, 0.1617], ["Ir", "2a", 0, 0, 0.2882], ["Ir", "2b", 0.5, 0, 0.8753], ["Ga", "4c", 0.2038, 0, 0.7131], ["Ga", "4c", 0.3053, 0, 0.4471]]}}, "notes_on_the_results": {"notes": ["The formation energy is relative to hcp Y (ferromagnetic in r²SCAN, unlike the real metal; the moments lower that metal by about 40 meV per Y atom), ω-Zr (lower in r²SCAN than its usual form), fcc Ir and α-Ga.", "No lower state came from starting with parallel or opposed spins."]}, "run_times": {"relaxation_and_ground_state": ["The learned potential PET-MAD, first guess at the structure, which DFT may not use (8 atoms): 14 s on 4 vCPUs (AMD EPYC).", "r²SCAN single point, 9 runs (8 atoms): from 12 s (240 k-points, light settings) to 28 s (600 k-points) on 4 vCPUs (AMD EPYC), summing to 2.7 min.", "r²SCAN single point, 4 runs (16 atoms, spin-polarised, light settings): from 19 s (120 k-points) to 24 s (150 k-points) on 16 vCPUs (AMD EPYC), summing to 85 s.", "r²SCAN relaxation (8 atoms, 300 k-points, 6 steps): 12 s on 16 vCPUs (AMD EPYC).", "r²SCAN single point with band energies (8 atoms, 320 k-points, bands at 261 k-points): 37 s on 16 vCPUs (Intel Xeon).", "r²SCAN single point with density of states (8 atoms, 162 k-points, 1,296-point k-mesh for the density of states): 12 s on 16 vCPUs (AMD EPYC).", "r²SCAN+SOC single point with density of states (8 atoms, 162 k-points, 1,296-point k-mesh for the density of states): 39 s on 16 vCPUs (AMD EPYC).", "Together these used 61 vCPU-minutes."]}}